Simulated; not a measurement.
{"formula": "Ti5Zn2Ga5", "space_group": "C2/m", "property": "relaxed structure and formation energy", "method": {"name": "r²SCAN", "program": "dft", "known_error": "On alloys and other crystals with few anions or none in our tests, it missed measured formation enthalpies by 0.05 eV per atom and volumes by 1.5% on average. Its competing phases and elements may have used any of our builds. Put on one zero, their energies agreed within 0.13 meV per atom in nine of ten, but about one magnetic run in fifty ended in another state."}, "notes": ["A learned potential took the relaxation's first steps, and DFT finished it. No distortion of lower symmetry was looked for, except any that an order of spins or orbitals brings, so the crystal may be unstable against one.", "The hull is built from a list of measured and predicted phases of these elements, in the same method. Most of those were relaxed by a learned potential and then loosely by DFT, which in a few left the potential's cell as it was.", "In our tests the cohesive energies of 22 transition metals missed by 0.4 eV per atom on average, and a compound carries its elements' errors in proportion.", "The states at the Fermi level are averaged over about 0.1 eV.", "A label such as Ti1 counts that element's sites, in the structure's order.", "The formation energy is relative to ω-Ti (lower in r²SCAN than its usual form), hcp Zn and α-Ga.", "Our list of phases has no other structure of this formula, so none was compared."], "structure": {"cell": {"a": 13.64, "b": 4.084, "c": 8.506, "beta": 128.04}, "sites": [["Ti", "2a", 0, 0, 0], ["Ti", "4i", 0.0966, 0, 0.7795], ["Ti", "4i", 0.1767, 0, 0.5265], ["Zn", "4i", 0.3484, 0, 0.9602], ["Ga", "2d", 0, 0.5, 0.5], ["Ga", "4i", 0.2619, 0, 0.21], ["Ga", "4i", 0.432, 0, 0.7321]], "relaxed_in": "r²SCAN", "before_relaxation": {"source": "a calculated one from the Alexandria database", "space_group": "C2/m", "cell": {"a": 13.711, "b": 4.123, "c": 8.526, "beta": 127.71}, "sites": [["Ti", "2a", 0, 0, 0], ["Ti", "4i", 0.0954, 0, 0.7768], ["Ti", "4i", 0.1764, 0, 0.5244], ["Zn", "4i", 0.3479, 0, 0.9624], ["Ga", "2d", 0, 0.5, 0.5], ["Ga", "4i", 0.2615, 0, 0.212], ["Ga", "4i", 0.4311, 0, 0.7327]]}}, "values": {"formation_energy_eV_per_atom": -0.409, "energy_above_hull_meV_per_atom": 67, "cohesive_energy_eV_per_atom": 3.79, "band_gap_eV": 0.0, "states_at_fermi_level_per_eV_per_atom": 0.46, "unenhanced_sommerfeld_coefficient_mJ_per_K2_per_mol_of_atoms": 1.08, "density_g_per_cm3": 6.4, "volume_Å3_per_atom": 15.55, "magnetic_order": "none", "dimensions_of_bonding": 3, "is_polar": false, "nearest_neighbours_Å": {"Zn–Ga": 2.42, "Ga–Ga": 2.6, "Ti–Ga": 2.68, "Ti–Zn": 2.75}, "neighbours": {"Ti1": "6 Ga (4 at 2.76 and 2 at 2.84 Å), 4 Zn at 2.77 Å and 2 Ti at 2.88 Å", "Ti2": "3 Zn (2 at 2.75 and 1 at 2.77 Å), 7 Ga (4 at 2.77, 2 at 2.87 and 1 at 2.88 Å) and 3 Ti (1 at 2.88 and 2 at 2.95 Å)", "Ti3": "7 Ga at 2.68 to 3.06 Å, 1 Zn at 2.91 Å and 4 Ti (2 at 2.95 and 2 at 3.08 Å)", "Zn": "5 Ga (3 at 2.42 to 2.48 and 2 at 2.79 to 3.00 Å) and 6 Ti (2 at 2.75, 3 at 2.77 and 1 at 2.91 Å)", "Ga1": "4 Ga (2 at 2.60 and 2 at 2.65 Å) and 8 Ti (4 at 2.77 and 4 at 3.06 Å) [cuboctahedron]", "Ga2": "3 Zn (2 at 2.42 and 1 at 3.00 Å), 1 Ga at 2.60 Å and 6 Ti at 2.75 to 2.88 Å", "Ga3": "2 Zn at 2.48 and 2.79 Å, 1 Ga at 2.65 Å and 7 Ti at 2.68 to 2.87 Å"}, "shortest_distances_of_other_pairs_Å": {"Zn–Zn": 3.75}, "lowest_mixture_of_other_formulas": [{"formula": "TiGa", "space_group": "P4/mmm", "share_of_atoms": 0.667, "formation_energy_eV_per_atom": -0.527, "structure_is_from": "the Materials Project"}, {"formula": "TiZn2Ga", "space_group": "P4/mmm", "share_of_atoms": 0.333, "formation_energy_eV_per_atom": -0.374, "structure_is_by_analogy": true}], "energy_above_that_mixture_meV_per_atom": 67}, "notes_on_the_results": {"notes": ["No lower state came from starting with parallel or opposed spins. The first, coarse run had moments, which died in the relaxation."]}, "run_times": {"relaxation_and_ground_state": ["The learned potential PET-MAD, first guess at the structure, which DFT may not use (12 atoms): 12 s on 4 vCPUs (Intel Xeon).", "r²SCAN single point, 3 runs (12 atoms): from 24 s (160 k-points, light settings) to 38 s (60 k-points, spin-polarised) on 4 vCPUs (Intel Xeon), summing to 88 s.", "r²SCAN single point, 9 runs: from 9 s (12 atoms, 160 k-points, spin-polarised, light settings) to 53 s (24 atoms, 96 k-points, spin-polarised, light settings) on 16 vCPUs, summing to 3.1 min.", "r²SCAN relaxation, 2 runs (12 atoms, 225 k-points, spin-polarised, 6 steps): 24 to 29 s each on 16 vCPUs (AMD EPYC).", "r²SCAN single point with band energies (12 atoms, 240 k-points, bands at 296 k-points): 26 s on 16 vCPUs (Intel Xeon).", "Together these used 77 vCPU-minutes."]}}